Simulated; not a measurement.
{"formula": "Ba4SnSb", "space_group": "I4_1/amd", "property": "magnetic moments under pressure", "method": {"name": "r²SCAN, from cells of slightly less and more volume with the shape and atoms relaxed, at 0 K", "program": "dft", "known_error": "In our tests of r²SCAN on three strongly magnetic metals, the net moment's fall with pressure was within 12% of the measured one in two of them, but three times too small in YFe₂, and in 29 crystals whose d ln m/d ln V was 1 or more, another meta-GGA found no magnetic order in half, and typically differed by a factor of two in the rest."}, "notes": ["The values leave out spin–orbit coupling."], "caution": "The crystal's structure or ground state is in some doubt; see the notes after the results.", "values": {"log_moment_slope_with_log_volume": 0.12, "hydrostatic_bulk_modulus_GPa": 23.4}, "structure": {"origin_choice": 2, "cell": {"a": 8.329, "c": 16.69}, "sites": [["Ba", "16f", 0.2478, 0, 1], ["Sn", "4a", 0, 0.75, 0.125], ["Sb", "4b", 0, 0.25, 0.375]], "relaxed_in": "r²SCAN", "starting_structure": "a calculated one from the Alexandria database"}, "ground_state": {"method": "r²SCAN", "program": "dft", "energy_above_hull_meV_per_atom": 25, "magnetic_order": "ferromagnetic"}, "notes_on_the_results": {"notes": ["With 2% less and more volume (steps of 0.02 in ln V), and the shape and atoms relaxed, in the same magnetic order, the pressure changes by +0.49 and −0.45 GPa, which is a bulk modulus of 23.4 GPa. Each 1% of volume changes a by 0.34% and c by 0.33%.", "The integral of the spin density's size, which is 0.18 μB per atom, changes by −0.16% when squeezed and by +0.30% when stretched, so d ln m/d ln V is 0.12. The net moment changes by −0.001 and +0.003 μB per formula unit.", "The remaining notes are on the crystal's structure and ground state.", "DFT often gives a metal weak moments that the real one lacks, so this one's may not be real."]}, "run_times": {"this_property": ["r²SCAN relaxation in a fixed cell, 5 runs (12 atoms, 147 k-points, spin-polarised): from 15 s (1 step) to 24 s (2 steps) on 16 vCPUs (AMD EPYC), summing to 96 s."]}}